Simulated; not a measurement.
{"material": "amorphous SiO₂/largely crystalline HfO₂ with an oxide layer of Ge", "family": "dipole layers between amorphous silica and largely crystalline hafnia", "design": {"dopant": "Ge", "codopant": null, "share": 50}, "added_cations_1e14_per_cm2": {"Ge": 7.26}, "method": "Learned potentials made this structure. NEP89 quenched the two films, and PET-MAD relaxed them, and then, with every mass set to 25 u, melted the middle of the stack at 5000 K, held it at 3200 K for 4.5 ps, cooled it to 1400 K in 9 ps and then to 100 K, and relaxed it. r²SCAN at 500 eV (PAW, Γ point, dipole correction) then relaxed it for up to 12 steps, towards 0.12 eV/Å. Atoms tagged 0 stayed where the potentials put them, and those tagged 2 moved as one body. The undoped stacks' and crystalline oxides' values were calculated beforehand in the DFT code, with the same PAW files. A threshold shift is the vacuum step of a blank, which is the same stack with a layer of HfO₂, less this stack's.", "check_against_measurements": "This method missed its check: for six elements, differences between mean shifts were 0.32 V off, where 0.25 was allowed and predicting no change gives 0.44. That supports a large change's direction, and not its size. The other quantities are unchecked. No measured shift was compared for Ge.", "limits": "There is no silicon channel, gate metal or fixed charge, and the layer was put at the interface by hand. The potentials have no explicit long-range electrostatics. PET-MAD's energies favour large dipoles more than r²SCAN's do, so it probably exaggerates differences between layers. The slab's free faces can set its gap. The melt's height is fixed by an assumed volume for each oxide, which the added thickness mostly repeats.", "note": "This is one small glass. Its step scatters from glass to glass by 0.6 to 1.2 V, depending on the layer, so only the mean of many is a prediction. A state's shares are as the DFT code divides it among the atoms, and another division would give other shares.", "zero_of_the_shifts": "The blank only adds HfO₂ to HfO₂, which should shift nothing, yet its vacuum step lies 0.26 ± 0.05 V from that of the stack with no layer, for an unknown cause. So the zero of these shifts is unsure by about that much, and those from the blank were mostly more negative than the measured ones.", "threshold_shift_of_all_cells_V": {"mean": 0.011, "standard_error": 0.078, "cells": 122, "mean_from_the_stack_with_no_layer": 0.277}, "r2SCAN": {"vacuum_step_hafnia_less_silica_eV": -1.671, "slab_gap_eV": 4.105, "highest_filled_state_shares": {"O": 0.95, "Si": 0.0, "Hf": 0.04, "Ge": 0.01}, "lowest_empty_state_shares": {"O": 0.58, "Si": 0.01, "Hf": 0.14, "Ge": 0.27}, "threshold_shift_V": -0.119, "largest_force_left_eV_per_angstrom": 0.04, "dopants": {"Ge": {"effective_coordination_number": 4.12, "oxygen_bond_angstrom": 1.77, "share_of_its_oxygens_on_Si": 0.19, "share_of_its_oxygens_on_Hf": 0.63}}, "Si_O_Si_bridges": 45, "oxygens_on_one_Si": 6, "O_O_bonds": 0}, "structure_from_the_learned_potentials": {"cell_angstrom": [10.5, 10.5, 29.0], "elements": "O O Si O Si O Si O O O O Si O Si O O Si O O O O O O Si O O O O Si O O O Si Si Si O O Si O O Si O Si O O Si Si O O Si O Si Si O Si Si O O O O O O O O O O O Si O O Si Si Hf O O Hf O Hf Hf O O O O O O Hf O Hf O O O O O Hf Hf O Hf Hf O O Hf Hf O O Hf Hf Hf O O Hf O Hf O O O O O O Hf Hf O O O Hf O Hf O O O O O O O O O O O O Hf O O O Hf Hf O O Ge Ge O Ge Ge O Ge O Ge O Ge O O O O Ge O O O O O O", "tags": "111000110001001010101111110011110111101001001100010100001011100110110101222222112212222211212222122111211211212111222212121211211121111121121121111111111111111111111111", "positions_angstrom": [[7.273, 2.992, 10.462], [3.504, 5.716, 10.017], [0.643, 5.851, 10.785], [10.055, 2.446, 8.915], [4.059, 4.326, 5.965], [10.076, 6.903, 7.757], [3.387, 6.165, 11.58], [8.39, 1.897, 12.475], [9.13, 8.247, 5.878], [6.52, 6.773, 7.72], [8.006, 0.011, 5.81], [4.35, 8.864, 10.589], [5.602, 4.932, 5.899], [1.937, 6.441, 5.657], [1.129, 7.008, 9.685], [5.473, 0.71, 6.548], [5.717, 5.144, 13.576], [7.048, 4.171, 7.952], [7.407, 7.469, 12.065], [9.766, 10.467, 7.663], [9.111, 0.562, 10.241], [5.461, 8.104, 9.697], [3.244, 9.698, 9.677], [3.005, 0.814, 9.389], [5.091, 3.925, 9.519], [0.916, 7.385, 15.802], [3.003, 5.303, 5.119], [2.064, 6.485, 7.282], [9.332, 0.682, 11.862], [6.214, 6.563, 14.135], [2.37, 3.483, 9.231], [7.206, 5.531, 10.285], [3.913, 1.186, 6.392], [8.155, 6.738, 10.846], [6.679, 4.176, 9.539], [5.064, 9.96, 11.547], [1.805, 5.923, 11.942], [9.46, 9.825, 6.173], [9.657, 6.311, 11.258], [7.665, 1.368, 8.005], [1.809, 9.397, 5.915], [8.153, 7.803, 9.609], [6.841, 5.403, 6.897], [6.835, 9.361, 7.924], [8.884, 9.774, 12.469], [0.94, 2.881, 9.661], [6.793, 7.977, 8.779], [0.389, 10.054, 5.389], [3.007, 0.001, 5.682], [4.55, 0.991, 11.696], [3.948, 2.685, 5.673], [3.642, 4.432, 9.045], [1.074, 7.456, 8.118], [0.328, 6.162, 5.352], [9.141, 1.09, 8.679], [9.542, 6.713, 6.23], [5.714, 1.871, 12.356], [3.537, 4.511, 7.446], [3.129, 1.018, 12.457], [4.226, 1.516, 10.199], [0.42, 4.249, 10.444], [3.166, 1.264, 7.837], [1.465, 8.93, 7.477], [1.713, 2.82, 13.674], [3.682, 7.755, 11.565], [2.218, 7.992, 5.153], [0.375, 0.95, 12.375], [7.06, 2.729, 12.053], [8.254, 5.712, 6.117], [1.555, 1.347, 9.948], [6.946, 0.243, 7.054], [1.732, 1.222, 13.248], [9.734, 8.756, 23.444], [2.73, 2.259, 21.875], [7.979, 4.663, 23.87], [7.983, 0.849, 22.355], [9.728, 2.261, 21.872], [4.481, 0.849, 22.358], [6.099, 10.307, 15.732], [7.648, 8.827, 19.747], [2.73, 7.507, 21.858], [0.982, 9.901, 23.876], [1.993, 9.142, 19.566], [7.985, 9.905, 23.876], [9.732, 4.98, 22.056], [6.233, 8.758, 23.448], [6.231, 10.234, 22.066], [0.984, 6.095, 22.338], [8.051, 0.387, 16.24], [10.029, 9.733, 19.348], [4.479, 9.904, 23.881], [0.923, 1.251, 20.06], [9.737, 7.507, 21.856], [2.732, 3.512, 23.456], [6.231, 3.516, 23.451], [7.98, 2.219, 23.827], [2.762, 2.652, 19.744], [9.73, 3.513, 23.454], [9.733, 10.234, 22.06], [4.572, 8.745, 19.127], [9.44, 7.3, 16.185], [7.956, 5.072, 18.346], [4.483, 2.217, 23.832], [7.836, 3.654, 19.917], [6.127, 7.47, 19.718], [0.982, 0.848, 22.354], [0.892, 4.974, 18.681], [0.951, 6.518, 20.188], [0.982, 7.459, 23.814], [9.529, 7.776, 19.655], [0.982, 4.657, 23.872], [8.163, 10.284, 18.398], [4.387, 5.347, 12.613], [4.69, 0.88, 20.221], [6.232, 4.98, 22.05], [7.985, 7.465, 23.809], [6.227, 2.26, 21.871], [2.734, 4.977, 22.058], [2.824, 7.439, 19.724], [7.983, 6.098, 22.336], [3.899, 6.684, 15.806], [4.483, 4.662, 23.872], [7.988, 6.335, 20.091], [2.732, 8.756, 23.446], [9.716, 3.916, 18.188], [9.606, 2.581, 19.795], [0.978, 2.214, 23.829], [4.469, 6.409, 20.282], [2.29, 6.485, 18.008], [0.096, 2.19, 15.665], [6.234, 7.51, 21.857], [6.11, 0.555, 18.159], [6.263, 8.526, 16.643], [1.426, 4.815, 15.903], [5.602, 1.714, 15.477], [6.562, 3.452, 17.729], [4.486, 7.464, 23.809], [2.369, 3.785, 18.223], [6.189, 2.392, 19.684], [2.732, 10.232, 22.062], [2.912, 0.92, 18.534], [8.932, 8.605, 17.525], [4.482, 6.096, 22.337], [5.915, 6.685, 16.125], [6.792, 4.141, 12.851], [6.486, 9.597, 13.967], [4.444, 10.456, 18.629], [6.341, 3.159, 15.985], [2.812, 2.209, 16.136], [9.047, 1.891, 16.315], [7.795, 8.675, 13.266], [4.039, 10.175, 16.637], [2.489, 0.475, 16.168], [9.347, 1.469, 18.034], [1.55, 3.152, 15.384], [4.574, 3.444, 19.875], [1.128, 10.443, 18.854], [5.492, 4.467, 15.14], [1.879, 0.198, 14.525], [8.001, 1.084, 20.157], [8.07, 3.128, 15.576], [2.27, 6.407, 16.213], [8.737, 7.992, 14.542], [9.801, 6.373, 18.197], [6.169, 6.195, 18.189], [0.853, 3.733, 20.246], [7.932, 5.901, 16.405], [1.096, 10.361, 17.092]]}, "structure_after_r2SCAN": {"cell_angstrom": [10.5, 10.5, 29.0], "elements": "O O Si O Si O Si O O O O Si O Si O O Si O O O O O O Si O O O O Si O O O Si Si Si O O Si O O Si O Si O O Si Si O O Si O Si Si O Si Si O O O O O O O O O O O Si O O Si Si Hf O O Hf O Hf Hf O O O O O O Hf O Hf O O O O O Hf Hf O Hf Hf O O Hf Hf O O Hf Hf Hf O O Hf O Hf O O O O O O Hf Hf O O O Hf O Hf O O O O O O O O O O O O Hf O O O Hf Hf O O Ge Ge O Ge Ge O Ge O Ge O Ge O O O O Ge O O O O O O", "tags": "111000110001001010101111110011110111101001001100010100001011100110110101222222112212222211212222122111211211212111222212121211211121111121121121111111111111111111111111", "positions_angstrom": [[7.18, 2.904, 10.435], [3.409, 5.739, 9.944], [0.582, 5.864, 10.779], [10.055, 2.446, 8.915], [4.059, 4.326, 5.965], [10.076, 6.903, 7.757], [3.309, 6.15, 11.514], [8.334, 1.853, 12.439], [9.13, 8.247, 5.878], [6.52, 6.773, 7.72], [8.006, 0.011, 5.81], [4.32, 8.837, 10.551], [5.602, 4.932, 5.899], [1.937, 6.441, 5.657], [1.08, 7.026, 9.691], [5.473, 0.71, 6.548], [5.52, 4.974, 13.483], [7.048, 4.171, 7.952], [7.242, 7.324, 12.062], [9.766, 10.467, 7.663], [9.039, 0.506, 10.207], [5.434, 8.087, 9.664], [3.215, 9.692, 9.655], [2.97, 0.811, 9.387], [5.052, 3.94, 9.529], [0.418, 7.023, 15.707], [3.003, 5.303, 5.119], [2.064, 6.485, 7.282], [9.181, 0.567, 11.832], [5.884, 6.399, 14.121], [2.346, 3.468, 9.211], [7.218, 5.455, 10.268], [3.913, 1.186, 6.392], [8.094, 6.687, 10.858], [6.647, 4.13, 9.526], [5.037, 9.935, 11.5], [1.742, 5.939, 11.931], [9.46, 9.825, 6.173], [9.604, 6.308, 11.287], [7.665, 1.368, 8.005], [1.809, 9.397, 5.915], [8.119, 7.786, 9.653], [6.841, 5.403, 6.897], [6.835, 9.361, 7.924], [8.532, 9.734, 12.439], [0.925, 2.887, 9.668], [6.793, 7.977, 8.779], [0.389, 10.054, 5.389], [3.007, 0.001, 5.682], [4.464, 0.933, 11.729], [3.948, 2.685, 5.673], [3.607, 4.428, 9.033], [1.074, 7.456, 8.118], [0.328, 6.162, 5.352], [9.141, 1.09, 8.679], [9.542, 6.713, 6.23], [5.638, 1.811, 12.393], [3.537, 4.511, 7.446], [3.041, 0.866, 12.507], [4.14, 1.524, 10.258], [0.396, 4.259, 10.434], [3.166, 1.264, 7.837], [1.465, 8.93, 7.477], [1.42, 2.536, 13.665], [3.656, 7.73, 11.534], [2.218, 7.992, 5.153], [0.248, 0.651, 12.3], [6.984, 2.658, 12.03], [8.254, 5.712, 6.117], [1.522, 1.345, 9.96], [6.946, 0.243, 7.054], [1.57, 0.958, 13.202], [9.153, 8.377, 23.346], [2.149, 1.88, 21.777], [7.398, 4.284, 23.772], [7.402, 0.469, 22.257], [9.147, 1.882, 21.774], [3.9, 0.469, 22.26], [5.572, 10.016, 15.668], [7.078, 8.452, 19.648], [2.15, 7.127, 21.76], [0.401, 9.521, 23.778], [1.428, 8.768, 19.45], [7.404, 9.526, 23.778], [9.151, 4.6, 21.958], [5.652, 8.378, 23.35], [5.65, 9.854, 21.968], [0.403, 5.715, 22.24], [7.506, 0.065, 16.191], [9.461, 9.37, 19.304], [3.898, 9.525, 23.783], [0.359, 0.877, 19.97], [9.156, 7.128, 21.758], [2.152, 3.133, 23.358], [5.65, 3.136, 23.354], [7.399, 1.84, 23.73], [2.201, 2.274, 19.654], [9.149, 3.134, 23.356], [9.152, 9.854, 21.962], [4.014, 8.373, 19.05], [8.944, 6.976, 16.101], [7.408, 4.716, 18.229], [3.902, 1.838, 23.734], [7.274, 3.288, 19.804], [5.56, 7.095, 19.627], [0.401, 0.468, 22.256], [0.332, 4.603, 18.576], [0.389, 6.14, 20.092], [0.401, 7.079, 23.716], [8.965, 7.399, 19.554], [0.401, 4.278, 23.774], [7.61, 9.914, 18.321], [4.265, 5.205, 12.455], [4.121, 0.502, 20.136], [5.651, 4.601, 21.952], [7.404, 7.085, 23.712], [5.646, 1.88, 21.773], [2.153, 4.598, 21.96], [2.256, 7.071, 19.634], [7.402, 5.718, 22.238], [3.399, 6.31, 15.726], [3.902, 4.282, 23.774], [7.422, 5.96, 19.99], [2.151, 8.376, 23.348], [9.156, 3.541, 18.068], [9.042, 2.223, 19.699], [0.397, 1.835, 23.731], [3.902, 6.036, 20.187], [1.751, 6.122, 17.919], [-0.416, 1.822, 15.499], [5.653, 7.131, 21.76], [5.562, 0.225, 18.089], [5.768, 8.248, 16.614], [0.886, 4.458, 15.882], [5.029, 1.416, 15.417], [6.021, 3.124, 17.602], [3.904, 7.084, 23.712], [1.837, 3.44, 18.167], [5.632, 2.028, 19.573], [2.151, 9.852, 21.964], [2.352, 0.548, 18.452], [8.432, 8.245, 17.474], [3.901, 5.717, 22.239], [5.416, 6.416, 16.062], [6.707, 4.081, 12.803], [6.088, 9.379, 13.916], [3.896, 10.086, 18.543], [5.845, 2.844, 15.852], [2.266, 1.873, 16.182], [8.563, 1.534, 16.238], [7.486, 8.592, 13.232], [3.532, 9.814, 16.611], [1.995, 0.136, 16.155], [8.868, 1.083, 17.948], [1.054, 2.801, 15.35], [4.017, 3.058, 19.786], [0.542, 10.067, 18.758], [5.14, 4.194, 14.949], [1.639, -0.113, 14.442], [7.44, 0.719, 20.06], [7.578, 2.759, 15.487], [1.763, 6.047, 16.132], [8.386, 7.912, 14.533], [9.252, 6.003, 18.102], [5.627, 5.842, 18.08], [0.267, 3.368, 20.146], [7.415, 5.604, 16.306], [0.555, 9.995, 16.988]]}, "run_times": ["melt and quench of 2 cells with the learned potential PET-MAD, 64 runs (168 atoms): 2,081 to 5,471 s each on 4 vCPUs (AMD EPYC, Intel Xeon).", "r²SCAN relaxation, 127 runs (168 atoms): 105 to 749 s each on 16 vCPUs (AMD EPYC, Intel Xeon).", "HSE06 single point, 4 runs (168 atoms): 431 to 1,491 s each on 16 vCPUs (AMD EPYC, Intel Xeon)."]}